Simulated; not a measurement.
{"formula": "NdCo2P2", "space_group": "I4/mmm", "property": "plasma frequency and Fermi velocity", "method": {"name": "r²SCAN", "program": "Our DFT code and BoltzTraP2 26.3.1", "known_error": "In our tests on 28 metals, its plasma frequencies missed the measured ones by 13% in the median and were mostly too high, most of all in the magnets Fe and FeSn, at 1.7 and 2.6 times the measured."}, "notes": ["BoltzTraP2 interpolated the bands from 264 irreducible k-points. The sums over the Fermi surface are at 300 K, without spin–orbit coupling. The plasma frequency is Drude's, unscreened. All electrons are taken to have one mean free path λ, which isn't calculated. Correlations that make electrons heavier are left out.", "These are the figures of the magnetic order that is given, and can change much with that order.", "The remaining notes are on the crystal's structure and ground state.", "Nd is calculated as trivalent, with its 4f electrons held in the core, so their moment and levels are left out. Its PAW file is pslibrary's, regenerated with an added f projector that was set by agreement with VASP.", "r²SCAN can give a metal moments that are too large, or that the real one lacks, and can choose the wrong order."], "caution": "The crystal's structure or ground state is in some doubt; see the notes after the results.", "structure": {"cell": {"a": 3.88, "c": 9.846}, "sites": [["Nd", "2a", 0, 0, 0], ["Co", "4d", 0, 0.5, 0.25], ["P", "4e", 0, 0, 0.361]], "relaxed_in": "r²SCAN", "starting_structure": "a calculated one from the Materials Project"}, "values": {"plasma_frequency_eV": 4.37, "rms_fermi_velocity_1e5_m_per_s": 5.42, "resistivity_times_mean_free_path_1e-16_ohm_m2": 14.5, "lowest_plasma_frequency_eV": 3.98, "highest_plasma_frequency_eV": 5.05, "resistivity_times_mean_free_path_along_best_axis_1e-16_ohm_m2": 11.2, "resistivity_times_mean_free_path_along_worst_axis_1e-16_ohm_m2": 17.0, "spin_polarisation_of_current_percent": 33}, "ground_state": {"method": "r²SCAN", "program": "our DFT code", "energy_above_hull_meV_per_atom": 0, "magnetic_order_without_4f_moments": "ferromagnetic", "kind_of_order_is_decided_in_this_method": false}, "notes_on_the_results": {"notes": ["The plasma frequency is 3.98 eV in the ab plane and 5.05 along c, with a root mean square of 4.37.", "The resistivity times λ is 17.0 × 10⁻¹⁶ Ω m² in the ab plane and 11.2 along c, with a harmonic mean of 14.5.", "The mean plasma frequency is 3.56 eV for the majority spin and 2.52 eV for the minority spin, which add in squares. In these sums the two spins have 0.21 and 0.16 states per eV and atom, with root-mean-square velocities of 5.83 and 4.81 × 10⁵ m/s. With one relaxation time, the current's spin polarisation is 33%, in favour of the majority spin.", "The remaining notes are on the crystal's structure and ground state.", "Learned potentials relaxed some other structures of this formula and put them higher, and DFT didn't calculate them, so one may still be lower.", "The magnetic order is undecided, since the lowest states are too close to rank with confidence."]}, "run_times": {"this_property": ["Our DFT code, r²SCAN single point with band energies (5 atoms, 1,200 k-points, bands at 100 k-points, spin-polarised): 17 s on 4 vCPUs (AMD EPYC).", "Our DFT code, r²SCAN single point with band energies, 2 runs (5 atoms, 1,200 k-points, spin-polarised): 8 s (bands at 264 k-points) and 10 s (bands at 320 k-points) on 16 vCPUs (AMD EPYC).", "BoltzTraP2, band interpolation and Boltzmann transport, 2 runs (5 atoms): 8 s (8 bands, 100 irreducible k-points) and 9 s (7 bands, 264 irreducible k-points) on 4 vCPUs (AMD EPYC).", "Together these used 7.1 vCPU-minutes."]}}